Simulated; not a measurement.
{"formula": "PdS", "space_group": "P4_2/m", "property": "point defect", "of": {"defect": "interstitial Cu"}, "method": {"name": "HSE06 supercell at one k-point, with the atoms held where r²SCAN left them after a search in PBEsol, and corrected for its size", "program": "VASP 6.6.1, with our DFT code for the band gap and the permittivities, and pydefect 0.10.1 for the correction", "known_error": "This sort of defect wasn't checked systematically, but donors' levels deeper than 0.1 eV were 0.3 eV from measured ones on average, and anion vacancies' 0.5 eV."}, "notes": ["Only its likeliest places were calculated, so a lower one may have been missed. Only the nearest neighbours are listed, so longer bonds may be left out.", "A shallow level's depth isn't the hybrid's own, since the model takes its mass and permittivity from the study in r²SCAN."], "caution": "Some of these results are doubtful; see the notes after them.", "values": {"host_band_gap_eV": 0.85, "stable_charges": [1, 0], "transition_levels": [{"charges": "+1/0", "above_valence_band_eV": 0.83, "below_conduction_band_eV": 0.02, "kind": "shallow donor"}]}, "structure": {"cell": {"a": 6.474, "c": 6.636}, "sites": [["Pd", "2c", 0, 0.5, 0], ["Pd", "2e", 0, 0, 0.25], ["Pd", "4j", 0.4681, 0.2573, 0], ["S", "8k", 0.193, 0.3079, 0.2287]], "relaxed_in": "r²SCAN", "starting_structure": "a measured one from the Crystallography Open Database"}, "ground_state": {"method": "r²SCAN", "program": "our DFT code", "energy_above_hull_meV_per_atom": 0, "magnetic_order": "none"}, "notes_on_the_results": {"notes": ["Charges from +3 to −1 were calculated, in a supercell of 64 atoms whose images lie 11.3 Å apart. There, at one mean-value k-point, away from Γ, VASP relaxed twelve defect structures with PBEsol, and then, with r²SCAN, the best at each charge that the defect held. A relaxation stops, often at its first step in the second functional, once it is predicted to gain under 4 meV more in the first or 8 meV in the second, and that gain is counted. One that runs out of steps may have up to 50 meV left. The size correction (after Kumagai and Oba) uses a static permittivity of 18 to 20 by axis, from our DFT code's perturbation theory with r²SCAN. That functional gives this crystal a direct gap of only 0.29 eV, so the permittivity is a rough one, from a coarse k-mesh that avoids the points of high symmetry.", "VASP then ran HSE06 on two of the defect's structures and on the perfect cell, with the atoms held. Those are the states that were stable in r²SCAN or might become so, and the hybrid hasn't tested any other charge. The valence-band top is the perfect cell's highest level, moved by r²SCAN's step from its k-point to the true top, and the gap of 0.9 eV is HSE06's by our DFT code.", "As the Fermi level rises through the gap, the defect's charge goes from +1 to 0. (+1/0) is shallow: no deeper state of its electron was found, and a hydrogen-like model with a calculated band mass of 0.41 free-electron masses binds it by roughly 0.016 eV. No negative state was found to be stable in the gap.", "Counting from the valence-band top, the study from r²SCAN's energies, in the same gap, has (+1/0) shallow, about 0.016 eV from the conduction-band bottom by a hydrogen-like model.", "At a charge of +1, it has 2 S at 2.18 Å and 3 Pd at 2.44 to 2.53 Å.", "In HSE06 some of the charge is in a band at a charge of 0, so that state is left out.", "Where Cu has a partly filled d or f shell, its levels are less sure, since its structures and spins are r²SCAN's, and a hybrid too can misplace such a shell. This method can miss carriers that trap themselves on low-spin Co in its oxides, so it may miss one on Pd here, and a shallow level may in truth be deep.", "These further numbers aren't settled. A state at a charge of 0 isn't counted, since some of the charge is in a band. If it is counted, then by HSE06's own states, at +1 and 0, (+1/0) lies 0.23 eV inside the conduction band. The energy of so spread an electron depends on the cell. At its one k-point, the perfect crystal's lowest empty level lies 0.49 eV above the conduction-band bottom, and the electron gains up to 0.12 eV by exchange with itself.", "The remaining notes are on the crystal's structure and ground state.", "In r²SCAN, a gap as narrow as this crystal's is often half the real one, or less."]}, "run_times": {"this_property": ["Our DFT code, r²SCAN single point (16 atoms, 36 k-points): 7 s on 4 vCPUs (Intel Xeon 6975P-C).", "Our DFT code, HSE06 single point with band energies (16 atoms, 54 k-points, bands at 4 k-points): 82 s on 16 vCPUs (AMD EPYC).", "Our DFT code, HSE06 single point (16 atoms, 54 k-points): 77 s on 16 vCPUs (Intel Xeon).", "Our DFT code, r²SCAN single point with band energies (16 atoms, 5×5×5 k-mesh, bands at 4 k-points): 16 s on 4 vCPUs (Intel Xeon Platinum 8488C).", "Our DFT code, r²SCAN DFPT permittivity and Born charges with their ground state (16 atoms, 32 k-points): 11 min on 4 vCPUs (Intel Xeon Platinum 8488C).", "Our DFT code, r²SCAN DFPT Γ-point phonons with their ground state (16 atoms, 32 k-points): 68 min on 4 vCPUs (Intel Xeon Platinum 8259CL).", "pydefect, finite-size charge corrections, 15 runs: 1 to 3 s each on 4 vCPUs, summing to 34 s.", "Its runs, timed or not, include those on the perfect crystal, and the semilocal search for the defect's structures."]}}